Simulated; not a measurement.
{"formula": "Rh2Au2Zn3", "space_group": "R-3m", "property": "Bader charges", "method": {"name": "r²SCAN, with Bader's analysis of the density", "program": "our DFT code", "known_error": "In our tests on over 100 crystals, our DFT code's and VASP's mean charges of an element differed by 0.01 e in the median, and by about 0.3 e at most, in perchlorates, where our DFT code's match a calculation with all the electrons."}, "notes": ["A Bader charge is not an oxidation state: in a salt it's usually smaller, and in an alloy it also counts how the atoms share the space.", "Our own script averages the atoms' charges, and gives any maximum of the density on a bond between two like atoms of a non-metal or metalloid to those atoms.", "Electrons between the atoms, as in an electride, count as an atom's unless the density has a maximum there.", "The values leave out spin–orbit coupling."], "values": {"mean_charges_e": {"Rh": -0.41, "Au": -0.39, "Zn": 0.53}, "mean_basin_volumes_Å3": {"Rh": 17.0, "Au": 20.5, "Zn": 10.5}}, "structure": {"cell": {"a": 4.222, "c": 20.684}, "sites": [["Rh", "6c", 0, 0, 0.3786], ["Au", "6c", 0, 0, 0.1287], ["Zn", "3a", 0, 0, 0], ["Zn", "6c", 0, 0, 0.2552]], "relaxed_in": "r²SCAN", "starting_structure": "a calculated one from the Alexandria database"}, "ground_state": {"method": "r²SCAN", "program": "our DFT code", "energy_above_hull_meV_per_atom": 96, "magnetic_order": "none"}, "run_times": {"this_property": ["Our DFT code, r²SCAN single point with Bader charges (7 atoms, 864 k-points): 41 s on 4 vCPUs (Intel Xeon)."]}}